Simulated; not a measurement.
{"material": "amorphous SiO₂ on monolayer MoSe₂", "family": "amorphous insulators on monolayer channels", "design": {"channel": "MoSe2", "host": "Si", "guest": null, "share": 0.1, "nitrogen": 0}, "what": "one periodic stack of amorphous SiO₂ and monolayer MoSe₂, with two interfaces", "formula": "Mo12H8O96Se24Si46", "method": "A stack is periodic, with one perfect trigonal prismatic sheet of 12 formula units between the two faces of a film of the insulator. The film was melted and quenched alone by the learned potential PET-MAD, with every mass set to 25 u, and four hydrogens on each face, which extra anions balance (two H₂O in an oxide). Restraints kept it within 21 Å, the anions apart, and each hydrogen on an anion near its face. That potential, with D3's dispersion, laid the sheet on the film and set the stack's height. Then r²SCAN+rVV10 relaxed its atoms for up to about eight steps at Γ, and r²SCAN at one other k-point lined up the sheet and the film's middle by the potentials at their atoms. The insulator's edges are medians over 6 cells of the glass alone, which PET-MAD quenched and r²SCAN relaxed. They are from PBE0 with 1/ε∞ of exact exchange, in one snapshot of PET-MAD's zero-point and 300 K vibrations. The sheet is cut from the 2H crystal, as r²SCAN+rVV10 relaxes that. Its edges are the free sheet's in HSE06, each moved as spin–orbit coupling moves r²SCAN's. The code is our DFT code, but for the crystal, the spin–orbit shifts and the glass's ε∞, which are VASP's.", "check_against_measurements": {"summary": "This method failed its check, against 20 barriers for holes by photoemission on MoS₂ and WS₂ of one or more layers. A change of insulator was 1.31 eV off (root mean square), where 0.5 was allowed and predicting no change gives 1.28. The values were 1.0 eV off, and the worst, one each of TiO₂ and ZnO, 2.5 eV. Three changes of channel on silica were 0.95 eV off, against 0.57. Six conduction edges by internal photoemission were from 0.4 eV too low to 1.4 eV too high. These figures are from before hydrogen was tethered to the anions in the melt. The channel's gap, which the barrier for electrons subtracts, is unchecked, as are the density, the permittivity and the bonds.", "properties": {}}, "caveats": ["The barriers rest on the dipoles of the film's faces, which the potential and the assumed amount of hydrogen set, and the standard errors leave that out. The potential feels no long-range field, and nothing keeps a film unpolarised. So a stack's barriers are for the film's middle, between faces whose own can differ by 2 eV. An insulator that is grown on a sheet may meet it quite differently, and its screening of the sheet's gap isn't included.", "A stack has a gap if r²SCAN gives it over 0.3 eV at its one k-point. The others are averaged in, and the mean is unsound if they are the majority.", "By our own rule, a cell is partly crystallised if its cations' strongest Bragg peak is over half a perfect crystal's. Glassy ones have 0.15 to 0.4 of it, and some lie between.", "The hybrid's gaps of these glasses can miss those of real films by about 2 eV either way. Silica's is 9.9 eV against a measured 8.9 (Afanas'ev and Stesmans, 2000).", "The quick quench leaves defects in some films, such as molecules of water, or silicon with under four anions."], "this_stack": {"electron_barrier_ev": 3.184, "hole_barrier_ev": 4.847, "r2scan_gap_at_one_k_point_ev": 2.005}, "mean_of_all_stacks": {"electron_barrier_ev": 2.785, "hole_barrier_ev": 5.245, "percent_with_a_gap": 93.75}, "partly_crystallised": false, "strongest_bragg_peak_of_the_cations": 0.167, "closest_pair_across_without_hydrogen": {"atoms": "Se–O", "angstrom": 3.19}, "hydrogens_on_no_anion": 0, "oxygens_with_two_or_more_hydrogens": 0, "silicons_with_under_four_anions": 0, "quench_ps": 13.8, "structure_from_learned_potential": {"lattice_angstrom": [[11.46, 0.0, 0.0], [-5.73, 9.924, 0.0], [0.0, 0.0, 28.798]], "sites_fractional": [["Mo", 0.1432, 0.6616, 0.0594], ["Se", 0.8102, 0.3276, 0.0016], ["Se", 0.8097, 0.3286, 0.1168], ["Mo", 0.3096, 0.9956, 0.0593], ["Se", 0.9773, 0.6611, 0.0016], ["Se", 0.9764, 0.6617, 0.1164], ["Mo", 0.1422, 0.1611, 0.0584], ["Se", 0.8104, 0.8289, 0.0011], ["Se", 0.8101, 0.8276, 0.1162], ["Mo", 0.3093, 0.4942, 0.0585], ["Se", 0.9754, 0.1613, 0.0015], ["Se", 0.9769, 0.1612, 0.1167], ["Mo", 0.4775, 0.8285, 0.0592], ["Se", 0.1417, 0.494, 0.0022], ["Se", 0.1433, 0.4946, 0.1165], ["Mo", 0.4767, 0.3286, 0.0586], ["Se", 0.1433, 0.9949, 0.0011], ["Se", 0.1416, 0.9947, 0.1157], ["Mo", 0.6443, 0.6619, 0.0585], ["Se", 0.3094, 0.3281, 0.0008], ["Se", 0.3091, 0.3279, 0.1157], ["Mo", 0.8103, 0.9946, 0.0591], ["Se", 0.4768, 0.6621, 0.0012], ["Se", 0.4762, 0.6596, 0.1153], ["Mo", 0.6438, 0.162, 0.0592], ["Se", 0.3107, 0.8296, 0.0024], ["Se", 0.3105, 0.829, 0.1168], ["Mo", 0.8102, 0.4947, 0.059], ["Se", 0.4768, 0.1614, 0.0017], ["Se", 0.4765, 0.1626, 0.1164], ["Mo", 0.9761, 0.8279, 0.0585], ["Se", 0.6441, 0.4949, 0.0013], ["Se", 0.6431, 0.4948, 0.1161], ["Mo", 0.9756, 0.3271, 0.0593], ["Se", 0.6438, 0.9951, 0.0018], ["Se", 0.6438, 0.9955, 0.1164], ["Si", 0.839, 0.6424, 0.3647], ["Si", 0.5427, 0.917, 0.7148], ["O", 0.7967, 0.0945, 0.3957], ["O", 0.2581, 0.344, 0.4163], ["O", 0.1636, 0.6922, 0.3491], ["O", 0.3497, 0.5666, 0.4648], ["O", 0.0133, 0.0882, 0.4116], ["O", 0.4368, 0.5462, 0.5475], ["O", 0.764, 0.646, 0.4111], ["O", 0.2517, 0.9535, 0.3668], ["Si", 0.2739, 0.9863, 0.2685], ["O", 0.4792, 0.4665, 0.8059], ["O", 0.8475, 0.4422, 0.2754], ["O", 0.5123, 0.4143, 0.7054], ["O", 0.5988, 0.2779, 0.5708], ["O", 0.2227, 0.6144, 0.5309], ["Si", 0.4719, 0.4346, 0.2631], ["O", 0.2654, 0.356, 0.6837], ["O", 0.992, 0.7655, 0.3688], ["O", 0.4869, 0.863, 0.7671], ["O", 0.657, 0.329, 0.6617], ["O", 0.2577, 0.9405, 0.6406], ["O", 0.8879, 0.0023, 0.6608], ["Si", 0.6158, 0.1913, 0.439], ["Si", 0.447, 0.9672, 0.4893], ["O", 0.9672, 0.521, 0.6413], ["O", 0.8401, 0.2516, 0.768], ["O", 0.4242, 0.8644, 0.6774], ["O", 0.9392, 0.8554, 0.6051], ["O", 0.3351, 0.4149, 0.2918], ["O", 0.1398, 0.8525, 0.2879], ["O", 0.5162, 0.1255, 0.3931], ["Si", 0.3217, 0.7027, 0.8579], ["O", 0.8866, 0.2415, 0.2525], ["O", 0.5404, 0.5877, 0.2412], ["O", 0.2282, 0.3302, 0.8373], ["Si", 0.2088, 0.8163, 0.7909], ["O", 0.9628, 0.1751, 0.8282], ["O", 0.7719, 0.2257, 0.6093], ["Si", 0.6352, 0.2287, 0.6186], ["O", 0.0878, 0.1234, 0.8949], ["O", 0.3636, 0.5937, 0.8444], ["Si", 0.4533, 0.4138, 0.5613], ["O", 0.3411, 0.9568, 0.8066], ["O", 0.7364, 0.6678, 0.6533], ["O", 0.0966, 0.7037, 0.578], ["O", 0.8197, 0.8056, 0.7284], ["O", 0.2899, 0.4868, 0.762], ["O", 0.2969, 0.5281, 0.2178], ["O", 0.3595, 0.1871, 0.6706], ["O", 0.4073, 0.3152, 0.224], ["Si", 0.355, 0.5089, 0.4142], ["Si", 0.8045, 0.9298, 0.7083], ["O", 0.7888, 0.4807, 0.358], ["O", 0.0282, 0.3419, 0.6115], ["O", 0.5981, 0.0601, 0.468], ["O", 0.216, 0.6782, 0.4395], ["O", 0.6074, 0.099, 0.8104], ["O", 0.6372, 0.6962, 0.4807], ["O", 0.0165, 0.3176, 0.4202], ["Si", 0.3818, 0.9767, 0.3965], ["Si", 0.7988, 0.7169, 0.6019], ["O", 0.2821, 0.1253, 0.2891], ["Si", 0.9768, 0.008, 0.6154], ["Si", 0.8708, 0.2581, 0.3946], ["Si", 0.0812, 0.4752, 0.6447], ["O", 0.4541, 0.8544, 0.8568], ["Si", 0.9518, 0.5733, 0.5896], ["O", 0.9769, 0.7322, 0.6945], ["O", 0.0669, 0.3377, 0.9024], ["O", 0.1456, 0.194, 0.2222], ["O", 0.2062, 0.6996, 0.8233], ["O", 0.9587, 0.0674, 0.5671], ["O", 0.2623, 0.0337, 0.2146], ["O", 0.0996, 0.445, 0.2854], ["O", 0.385, 0.2663, 0.5363], ["Si", 0.6782, 0.1847, 0.7627], ["Si", 0.95, 0.1273, 0.5173], ["O", 0.3386, 0.9589, 0.4508], ["O", 0.519, 0.8048, 0.2138], ["Si", 0.3921, 0.9296, 0.633], ["Si", 0.4445, 0.6562, 0.2358], ["O", 0.1345, 0.0889, 0.6284], ["Si", 0.7499, 0.4873, 0.3031], ["O", 0.0939, 0.2162, 0.4899], ["Si", 0.4952, 0.2163, 0.5274], ["Si", 0.5975, 0.629, 0.5309], ["Si", 0.3921, 0.3415, 0.6684], ["O", 0.895, 0.3125, 0.342], ["O", 0.2201, 0.5916, 0.622], ["O", 0.9166, 0.4466, 0.5562], ["O", 0.0726, 0.2539, 0.7468], ["O", 0.7596, 0.5381, 0.7251], ["O", 0.8921, 0.2253, 0.5303], ["Si", 0.093, 0.8361, 0.7283], ["Si", 0.2221, 0.049, 0.6617], ["O", 0.3629, 0.8322, 0.5886], ["Si", 0.8183, 0.6821, 0.7007], ["Si", 0.3019, 0.6689, 0.4832], ["O", 0.407, 0.9738, 0.2756], ["Si", 0.3402, 0.4678, 0.8124], ["O", 0.2545, 0.6552, 0.9091], ["O", 0.6332, 0.2949, 0.7534], ["O", 0.6969, 0.7381, 0.5688], ["O", 0.4034, 0.8486, 0.3826], ["Si", 0.4789, 0.9487, 0.8111], ["Si", 0.9312, 0.1797, 0.7738], ["O", 0.7404, 0.8522, 0.4088], ["Si", 0.2557, 0.4968, 0.2745], ["O", 0.5161, 0.5817, 0.4024], ["O", 0.6236, 0.0808, 0.7193], ["Si", 0.1333, 0.816, 0.3429], ["O", 0.3719, 0.6584, 0.2857], ["O", 0.4291, 0.0524, 0.5312], ["O", 0.2953, 0.5705, 0.3758], ["O", 0.2113, 0.7956, 0.7344], ["Si", 0.6395, 0.3903, 0.7107], ["O", 0.8343, 0.6068, 0.5835], ["O", 0.4357, 0.398, 0.6165], ["Si", 0.848, 0.006, 0.424], ["O", 0.5918, 0.4162, 0.2872], ["Si", 0.9332, 0.3648, 0.2895], ["Si", 0.2301, 0.688, 0.5794], ["O", 0.1426, 0.9872, 0.7102], ["O", 0.4262, 0.8186, 0.4962], ["O", 0.6067, 0.4923, 0.5382], ["O", 0.5196, 0.0764, 0.6272], ["Si", 0.1865, 0.3898, 0.7228], ["O", 0.0723, 0.8298, 0.7863], ["O", 0.6462, 0.8696, 0.6979], ["O", 0.7686, 0.2916, 0.423], ["Si", 0.2713, 0.6959, 0.3861], ["O", 0.1084, 0.4566, 0.6979], ["Si", 0.2715, 0.1739, 0.2359], ["O", 0.7972, 0.6493, 0.3095], ["O", 0.847, 0.0313, 0.7519], ["Si", 0.902, 0.3078, 0.5765], ["O", 0.5631, 0.2637, 0.4757], ["Si", 0.66, 0.6946, 0.4256], ["Si", 0.1022, 0.2424, 0.4337], ["O", 0.8469, 0.0138, 0.4808], ["Si", 0.087, 0.2434, 0.8649], ["H", 0.399, 0.8875, 0.2821], ["H", 0.5878, 0.8279, 0.1908], ["H", 0.791, 0.1901, 0.2471], ["H", 0.0564, 0.131, 0.2328], ["H", 0.0682, 0.044, 0.8776], ["H", 0.2195, 0.7067, 0.9238], ["H", 0.1226, 0.4344, 0.901], ["H", 0.5109, 0.4343, 0.8308]]}, "structure_after_r2scan": {"lattice_angstrom": [[11.46, 0.0, 0.0], [-5.73, 9.924, 0.0], [0.0, 0.0, 28.798]], "sites_fractional": [["Mo", 0.1032, 0.6515, 0.0614], ["Se", 0.7703, 0.3187, 0.0033], ["Se", 0.7698, 0.3186, 0.1189], ["Mo", 0.2701, 0.9861, 0.0611], ["Se", 0.9371, 0.6515, 0.0034], ["Se", 0.9367, 0.6522, 0.1189], ["Mo", 0.1032, 0.1522, 0.0605], ["Se", 0.7707, 0.8189, 0.0029], ["Se", 0.7705, 0.819, 0.1185], ["Mo", 0.2696, 0.4847, 0.061], ["Se", 0.9368, 0.1528, 0.0029], ["Se", 0.9372, 0.1517, 0.1187], ["Mo", 0.4373, 0.8185, 0.0609], ["Se", 0.1025, 0.4847, 0.0038], ["Se", 0.1033, 0.4847, 0.1191], ["Mo", 0.4367, 0.3189, 0.0608], ["Se", 0.1035, 0.9854, 0.003], ["Se", 0.1026, 0.9854, 0.1182], ["Mo", 0.6044, 0.652, 0.0607], ["Se", 0.2701, 0.3191, 0.0028], ["Se", 0.2698, 0.3181, 0.1184], ["Mo", 0.771, 0.9858, 0.0606], ["Se", 0.4374, 0.6515, 0.0033], ["Se", 0.4371, 0.6507, 0.1179], ["Mo", 0.6033, 0.1526, 0.0609], ["Se", 0.2699, 0.8188, 0.004], ["Se", 0.2707, 0.8192, 0.1189], ["Mo", 0.7702, 0.4852, 0.0611], ["Se", 0.4366, 0.1523, 0.0032], ["Se", 0.4368, 0.1527, 0.1187], ["Mo", 0.9369, 0.8186, 0.0607], ["Se", 0.604, 0.4852, 0.0031], ["Se", 0.6033, 0.4852, 0.1187], ["Mo", 0.9364, 0.3183, 0.0612], ["Se", 0.6036, 0.9856, 0.0031], ["Se", 0.6046, 0.9863, 0.1181], ["Si", 0.8495, 0.6438, 0.3677], ["Si", 0.5543, 0.9159, 0.7132], ["O", 0.8075, 0.0954, 0.3954], ["O", 0.2693, 0.3452, 0.415], ["O", 0.1748, 0.6967, 0.3478], ["O", 0.3568, 0.5661, 0.4638], ["O", 0.0243, 0.0892, 0.4103], ["O", 0.4431, 0.5436, 0.5471], ["O", 0.7733, 0.6468, 0.4139], ["O", 0.2625, 0.9558, 0.3674], ["Si", 0.2681, 0.9937, 0.2695], ["O", 0.4839, 0.4563, 0.8053], ["O", 0.8605, 0.4525, 0.2769], ["O", 0.5252, 0.4156, 0.7042], ["O", 0.6096, 0.2801, 0.5701], ["O", 0.2309, 0.6167, 0.5294], ["Si", 0.4818, 0.4427, 0.2644], ["O", 0.2782, 0.3589, 0.6823], ["O", 0.0034, 0.7641, 0.3731], ["O", 0.4997, 0.8617, 0.7655], ["O", 0.6696, 0.33, 0.6605], ["O", 0.2692, 0.9404, 0.64], ["O", 0.8995, 0.0009, 0.6598], ["Si", 0.628, 0.1923, 0.4384], ["Si", 0.4597, 0.9681, 0.4886], ["O", 0.9763, 0.5206, 0.6399], ["O", 0.8506, 0.2519, 0.7654], ["O", 0.4357, 0.8634, 0.6757], ["O", 0.9475, 0.8544, 0.6028], ["O", 0.3483, 0.4237, 0.295], ["O", 0.1377, 0.8586, 0.2903], ["O", 0.529, 0.127, 0.3924], ["Si", 0.3365, 0.7026, 0.8576], ["O", 0.9033, 0.257, 0.2502], ["O", 0.549, 0.5949, 0.242], ["O", 0.2357, 0.3316, 0.8384], ["Si", 0.2195, 0.8108, 0.7897], ["O", 0.9722, 0.1753, 0.8261], ["O", 0.7821, 0.2249, 0.6075], ["Si", 0.6463, 0.229, 0.6174], ["O", 0.0877, 0.1436, 0.9006], ["O", 0.3817, 0.5976, 0.8418], ["Si", 0.4632, 0.4129, 0.5602], ["O", 0.3519, 0.9535, 0.8039], ["O", 0.7471, 0.6683, 0.6526], ["O", 0.1048, 0.7047, 0.577], ["O", 0.831, 0.805, 0.7278], ["O", 0.2959, 0.483, 0.7618], ["O", 0.3037, 0.5319, 0.2203], ["O", 0.3698, 0.1873, 0.6705], ["O", 0.4107, 0.3204, 0.2266], ["Si", 0.3645, 0.5102, 0.413], ["Si", 0.8151, 0.9286, 0.7073], ["O", 0.7956, 0.4818, 0.3597], ["O", 0.039, 0.3431, 0.61], ["O", 0.6108, 0.061, 0.4674], ["O", 0.2253, 0.6805, 0.4381], ["O", 0.6182, 0.0979, 0.8085], ["O", 0.6416, 0.6998, 0.4806], ["O", 0.0281, 0.3188, 0.4185], ["Si", 0.394, 0.9787, 0.396], ["Si", 0.8069, 0.7158, 0.601], ["O", 0.2848, 0.1337, 0.2925], ["Si", 0.988, 0.0072, 0.6144], ["Si", 0.8812, 0.259, 0.3937], ["Si", 0.0913, 0.476, 0.6435], ["O", 0.467, 0.8558, 0.8557], ["Si", 0.9605, 0.5733, 0.5884], ["O", 0.9884, 0.7334, 0.6924], ["O", 0.06, 0.3582, 0.8922], ["O", 0.1513, 0.2208, 0.2312], ["O", 0.2197, 0.6974, 0.8229], ["O", 0.9733, 0.0705, 0.5663], ["O", 0.2449, 0.0419, 0.2172], ["O", 0.1108, 0.4518, 0.2894], ["O", 0.3952, 0.2654, 0.5352], ["Si", 0.6886, 0.1836, 0.761], ["Si", 0.9631, 0.1288, 0.5164], ["O", 0.3522, 0.9621, 0.4504], ["O", 0.5207, 0.812, 0.2169], ["Si", 0.4034, 0.9298, 0.6318], ["Si", 0.4514, 0.6621, 0.2371], ["O", 0.1451, 0.0858, 0.628], ["Si", 0.7605, 0.494, 0.3047], ["O", 0.106, 0.2182, 0.4885], ["Si", 0.5062, 0.2163, 0.5266], ["Si", 0.6035, 0.6291, 0.5303], ["Si", 0.404, 0.3423, 0.6675], ["O", 0.8994, 0.31, 0.3409], ["O", 0.2292, 0.5935, 0.6207], ["O", 0.9264, 0.447, 0.5547], ["O", 0.0807, 0.2503, 0.7437], ["O", 0.7727, 0.5381, 0.7239], ["O", 0.9039, 0.226, 0.5289], ["Si", 0.1047, 0.8327, 0.7273], ["Si", 0.2334, 0.0482, 0.6617], ["O", 0.3727, 0.8332, 0.587], ["Si", 0.8299, 0.6822, 0.6998], ["Si", 0.3104, 0.6699, 0.4817], ["O", 0.4035, 0.9843, 0.2737], ["Si", 0.3488, 0.4651, 0.8121], ["O", 0.2737, 0.6557, 0.909], ["O", 0.6424, 0.2935, 0.7519], ["O", 0.7026, 0.7358, 0.5688], ["O", 0.4151, 0.8505, 0.3822], ["Si", 0.4904, 0.9469, 0.8095], ["Si", 0.9411, 0.1791, 0.7719], ["O", 0.7512, 0.8535, 0.4082], ["Si", 0.2659, 0.5025, 0.277], ["O", 0.5262, 0.5847, 0.4019], ["O", 0.6337, 0.0798, 0.7174], ["Si", 0.1415, 0.8191, 0.3442], ["O", 0.3815, 0.6639, 0.2876], ["O", 0.4421, 0.0529, 0.5307], ["O", 0.3042, 0.5719, 0.3751], ["O", 0.2213, 0.7898, 0.733], ["Si", 0.6516, 0.3907, 0.7095], ["O", 0.8416, 0.6049, 0.5826], ["O", 0.4496, 0.3969, 0.6155], ["Si", 0.8596, 0.0072, 0.4233], ["O", 0.604, 0.4255, 0.2876], ["Si", 0.9446, 0.3726, 0.2896], ["Si", 0.2388, 0.6898, 0.5782], ["O", 0.156, 0.9855, 0.7103], ["O", 0.4368, 0.8185, 0.4949], ["O", 0.6155, 0.4934, 0.536], ["O", 0.53, 0.0771, 0.6259], ["Si", 0.1963, 0.3888, 0.7215], ["O", 0.0826, 0.8239, 0.785], ["O", 0.6575, 0.8686, 0.6958], ["O", 0.7812, 0.2931, 0.4231], ["Si", 0.2819, 0.6987, 0.3847], ["O", 0.1192, 0.4568, 0.6964], ["Si", 0.2695, 0.186, 0.2402], ["O", 0.8099, 0.656, 0.3128], ["O", 0.855, 0.0299, 0.7507], ["Si", 0.9129, 0.3086, 0.5749], ["O", 0.5742, 0.2638, 0.4751], ["Si", 0.6687, 0.6969, 0.4259], ["Si", 0.1135, 0.2434, 0.4322], ["O", 0.86, 0.0144, 0.4801], ["Si", 0.0904, 0.2539, 0.8644], ["H", 0.4059, 0.9029, 0.2675], ["H", 0.5778, 0.8419, 0.1899], ["H", 0.8166, 0.2226, 0.2359], ["H", 0.057, 0.1579, 0.2353], ["H", 0.078, 0.0617, 0.8879], ["H", 0.2604, 0.7159, 0.9289], ["H", 0.1313, 0.4419, 0.9047], ["H", 0.4982, 0.3963, 0.8246]]}, "definitions": "The barrier for holes is the channel's valence edge less the insulator's, and that for electrons is the insulator's conduction edge less the channel's. By our own rule, the glass's valence edge passes over one filled level for every 20 anions, which in oxides usually puts it 0.2 to 0.7 eV under the highest, and with nitrogen can put it further. Its conduction edge passes over up to as many empty levels that are spread over fewer than ten atoms.", "run_times": ["r²SCAN and HSE06 on the channel in our DFT code, 2 runs (3 to 12 atoms): 10 to 58 s each on 16 vCPUs (AMD EPYC).", "melt, quench and vibrations of the glass with PET-MAD, 6 runs (117 atoms): 2,438 to 2,602 s each on 4 vCPUs (AMD EPYC).", "r²SCAN relaxation of the glass in our DFT code, 6 runs (117 atoms): 114 to 294 s each on 16 vCPUs (AMD EPYC, Intel Xeon).", "levels of the glass in our DFT code, once with HSE06 and twice with dielectric-dependent PBE0, 6 runs (117 atoms): 205 to 374 s each on 16 vCPUs (AMD EPYC, Intel Xeon).", "melt and quench of the film with PET-MAD, 16 runs (150 atoms): 1,723 to 2,804 s each on 4 vCPUs (AMD EPYC).", "relaxation of the sheet on the film with PET-MAD and D3, 16 runs (186 atoms): 234 to 992 s each on 4 vCPUs (AMD EPYC, Intel Xeon).", "r²SCAN+rVV10 relaxation of the stack in our DFT code, 16 runs (186 atoms): 71 to 304 s each on 16 vCPUs (AMD EPYC, Intel Xeon)."]}